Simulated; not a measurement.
{"step": "CH2NH* → CH2N* + H*", "face": "Mo(110)", "about": "Part of a network of reactions for the thermal atomic layer deposition of Mo on itself. The slab was cut from the crystal at rev-vdW-DF2's lattice (a = 3.149 Å), and is 6.7 Å thick, with its lowest 50% of atoms held. In rev-vdW-DF2's tests of this slab with Cl, CO and an adatom, a finer k-mesh than the energies' moved an energy of adsorption by up to 0.03 eV (1.5%), a wider cell (where the site was the same) by 0.02 eV (0.8%), and more held layers by 0.02 eV (0.9%), where the percentages are of those energies' mean size. ", "method": "Plane-wave PAW DFT in our DFT code. rev-vdW-DF2 made the structures and vibrations, from starts that learned potentials proposed, and r²SCAN+rVV10, optB88-vdW and RPBE are single points on those structures. optB88-vdW is close kin to rev-vdW-DF2, so their agreement shows little, and RPBE has no dispersion, so it binds large fragments too weakly. A star marks what is adsorbed. Each fragment is alone in its cell on a clean face, where a film that grows is crowded and rough. Energies are electronic, with no zero-point energy unless they say so. The slab is Mo64, with its lowest 32 atoms held, in a cell of 1.12 nm² by 22.5 Å, with a dipole correction. Its k-mesh is 2×2 shifted for structures and 3×3 for energies, which are extrapolated from a Gaussian smearing of 0.2 eV. Each energy had a search for lower electronic states. rev-vdW-DF2's also tested for a magnet, and the other methods have spin only where it found one. Wavenumbers are with the slab held still, so by the reduced mass the stretch of a bond to one of its atoms is too low, by up to about half where that atom is much the lighter. Reactants and products are each at their lowest found, and apart, from runs that aren't among those timed here. Free molecules and solids were relaxed in rev-vdW-DF2 too, in cells and meshes of their own, and each method has one cutoff for them and the slab. Atoms count as bonded within 1.22 times the sum of their covalent radii plus 0.1 Å, and hollows of different stacking aren't told apart.", "search": "The learned potential PET-MAD began 18 scans and 40 guesses with the bonds half made, and refined the lowest, which it also tried at 24 other places. DFT tried 3 of the lowest paths, and a lower one may exist. Moves between sites and conformers are taken to be faster than the step. One calculator jumped between all these structures, which is the likely cause of any warning on its trajectory's energy.", "known_errors": ["Against 15 barriers of small molecules on Ru, Rh, Ir and NiAl, derived from measurements (three are those of functionals that match molecular beams, one of them RPBE), the mean absolute error was 0.41 eV (46% of the mean size) in rev-vdW-DF2, 0.50 (55%) in r²SCAN+rVV10, 0.35 (39%) in optB88-vdW and 0.16 (18%) in RPBE. On average rev-vdW-DF2 put the 7 from the gas 0.56 eV (77%) too low, the 5 splittings on the surface 0.29 eV (31%) too low and the 3 recombinations 0.28 eV (22%) too high. In rev-vdW-DF2, 29 differences between them of over 0.2 eV (0.87 on average) were 58% off, and 86% had the right sign. So rev-vdW-DF2 missed our pass mark (0.2 eV and 25%, with differences under 50% off and 85% right in sign). RPBE met it. Trends between faces are barely tested. No measured case had a halogen, a precursor or a large ligand, or was on Mo or a silicide.", "A random 162 steps were searched again on PET-MAD alone, about three times as hard and from another seed. In rev-vdW-DF2 its top was over 0.1 eV lower (about 14% of a typical barrier) in 24, and that much higher in 11. Only 10 of the lower ones were converged saddles that lead to the products, and those were at most 0.5 eV lower.", "As a test of the program alone, VASP made r²SCAN+rVV10 single points on the same structures for 1099 steps of smaller fragments without spin. Its barriers differed from our DFT code's by a mean 0.004 eV (0.6% of their mean size), and by at most 0.03."], "outcome": "The top is a saddle that was converged on DFT's forces, with a negative curvature along its mode. DFT relaxations from its two sides gave the structures before and after it. Those could stop at 0.05 eV/Å, so either may be a shelf and no true minimum.", "top_above_the_reactants_eV": {"rev-vdW-DF2": 0.99, "r²SCAN+rVV10": 1.09, "optB88-vdW": 0.97, "RPBE": 0.96, "range": "0.13 eV, 13% of their mean size (0.12 eV without RPBE)"}, "top_above_the_free_molecule_eV": {"rev-vdW-DF2": -1.67, "r²SCAN+rVV10": -1.83, "optB88-vdW": -1.59, "RPBE": -0.81, "range": "1.02 eV, 69% of their mean size (0.24 eV without RPBE)", "signs": "agree"}, "reaction_energy_eV": {"rev-vdW-DF2": -0.59, "r²SCAN+rVV10": -0.6, "optB88-vdW": -0.64, "RPBE": -0.63, "range": "0.05 eV, 8% of their mean size (0.05 eV without RPBE)", "signs": "agree"}, "rates": {"about": "By transition-state theory, at kT/h over the highest in free energy of the top and the two sides, with no tunnelling, diffusion or count of equivalent paths. Where two fragments meet, a constant is per site, and is to be multiplied by both coverages. The adsorbate's atoms vibrate harmonically on a rigid slab, with imaginary modes and those under 50 cm⁻¹ raised to that, which understates the entropy of what is loosely bound.", "°C": [200, 300, 400], "forward": {"rev-vdW-DF2_zero_point_change_to_the_top_eV": -0.14, "rev-vdW-DF2_prefactor_over_the_top_at_300_°C_per_s": "1.3e+13", "log10_rate_constant_per_s": {"rev-vdW-DF2": [4.0, 5.7, 6.8], "r²SCAN+rVV10": [2.9, 4.8, 6.1], "optB88-vdW": [4.2, 5.8, 7.0], "RPBE": [4.3, 5.9, 7.1], "range": [1.4, 1.1, 1.0], "range_without_RPBE": [1.3, 1.0, 0.9]}}, "backward": {"rev-vdW-DF2_zero_point_change_to_the_top_eV": -0.04, "rev-vdW-DF2_prefactor_over_the_top_at_300_°C_per_s": "1.1e+13", "log10_rate_constant_per_s": {"rev-vdW-DF2": [-3.4, -0.5, 1.6], "r²SCAN+rVV10": [-4.6, -1.4, 0.8], "optB88-vdW": [-3.7, -0.7, 1.4], "RPBE": [-3.5, -0.6, 1.5], "range": [1.2, 0.9, 0.8], "range_without_RPBE": [1.2, 0.9, 0.8]}}, "from_the_gas": {"about": "Of an ideal gas that is trapped at every collision, and then either leaves or takes this step, on 15 sites a nm².", "collisions_per_site_and_s_at_10_Pa": [15000.0, 14000.0, 13000.0], "log10_chance_per_collision": {"rev-vdW-DF2": [0.0, 0.0, 0.0], "r²SCAN+rVV10": [0.0, 0.0, 0.0], "optB88-vdW": [0.0, 0.0, 0.0], "RPBE": [0.0, 0.0, 0.0], "range": [0.0, 0.0, 0.0], "range_without_RPBE": [0.0, 0.0, 0.0]}}}, "in_rev-vdW-DF2": {"apart": {"CH2NH*": "C to 3 Mo; H to 1 Mo; N to 2 Mo", "CH2N*": "C to 1 Mo; N to 3 Mo", "H*": "H to 3 Mo"}, "along_the_path": {"before": {"eV_against_the_top_on_the_structures_mesh": -1.03, "parting_N4–H5_Å": 1.02, "bonded": "C to 3 Mo; H to 1 Mo; N to 2 Mo"}, "top": {"eV_against_the_top_on_the_structures_mesh": 0.0, "parting_N4–H5_Å": 1.41, "bonded": "C to 1 Mo; N to 3 Mo; H to 1 Mo"}, "after": {"eV_against_the_top_on_the_structures_mesh": -1.58, "parting_N4–H5_Å": 3.17, "bonded": "C to 1 Mo; N to 3 Mo; H to 3 Mo"}}, "at_the_top": {"bonds_to_the_slab_Å": {"C1–Mo(s)": [2.23], "N4–Mo(s)": [2.08, 2.15, 2.22], "H5–Mo(s)": [1.82]}, "own_bonds_Å": {"C1–H2": 1.09, "C1–H3": 1.1, "C1–N4": 1.41}, "bader_charge_e": -0.93, "bader_charges_e": {"C1": 0.13, "H2": 0.04, "H3": 0.04, "N4": -1.16, "H5": 0.02}, "work_function_eV": {"clean": 4.84, "with_it": 4.63}, "d_band_centre_of_the_bonded_atoms_when_clean_eV": -0.21, "largest_move_of_a_slab_atom_Å": 0.13, "wavenumbers_cm-1": "1211i 148 241 354 403 465 541 594 855 1092 1132 1411 1591 2976 3061", "structure_Å": "C1 0.00 0.00 2.25; H2 0.58 -0.77 2.77; H3 -0.24 0.88 2.85; N4 -1.04 -0.48 1.42; H5 -2.19 0.22 1.82; Mo(s) 0.51 0.45 0.12; Mo(s) -2.31 0.55 0.03; Mo(s) -1.25 -2.05 0.08"}}, "notes": ["No barrier was sought between the gas and its adsorbed state."], "run_times": ["a search for a fragment's poses with the learned potential PET-MAD (69 atoms): 84 s on 16 vCPUs (AMD EPYC).", "a search for a step's saddles with the learned potential PET-MAD (69 atoms): 268 s on 16 vCPUs (AMD EPYC).", "rev-vdW-DF2 search for a saddle and its ends in our DFT code, with the learned potential PET-MAD choosing the steps (69 atoms): 804 s on 16 vCPUs (AMD EPYC).", "rev-vdW-DF2 relaxation of a slab in our DFT code (64 atoms): 29 s on 16 vCPUs (AMD EPYC).", "rev-vdW-DF2 single point on a slab in our DFT code, with a search for lower electronic states, 3 runs (64 to 69 atoms): 19 to 242 s each on 16 vCPUs (AMD EPYC).", "r²SCAN+rVV10 single point on a slab in our DFT code, with a search for lower electronic states, 2 runs (64 to 69 atoms): 123 to 144 s each on 16 vCPUs (AMD EPYC).", "optB88-vdW single point on a slab in our DFT code, with a search for lower electronic states, 2 runs (64 to 69 atoms): 37 to 55 s each on 16 vCPUs (AMD EPYC).", "RPBE single point on a slab in our DFT code, with a search for lower electronic states, 2 runs (64 to 69 atoms): 32 s each on 16 vCPUs (AMD EPYC).", "rev-vdW-DF2 force constants of an adsorbate by finite differences in our DFT code (69 atoms): 324 s on 16 vCPUs (AMD EPYC)."]}